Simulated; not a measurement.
{"formula": "C14H14N2O6Sn", "space_group": "C2/c", "property": "refractive index and optical absorption", "method": {"name": "r²SCAN+rVV10 by independent particles, moved to HSE06's gap, without excitons, local fields, phonons or spin–orbit coupling", "program": "dft", "known_error": "In our tests on three crystals of molecules or rare-gas atoms the refractive index was 6 to 9% too high, partly because their relaxed cells are denser than the measured ones."}, "notes": ["Local fields, which are strong in a molecule or a molecular ion, would lower the index most along its bonds, and can halve the birefringence, though they hardly changed a carbonate's.", "The onsets rest on HSE06's gap, which is too narrow in such crystals, and leave out excitons, which lower a real edge and so take back much of that error, or reverse it. In our two tests, that gap lay 0.3 and 0.4 eV above the measured edge of absorption.", "Coordinates of k are in the reciprocal axes of the conventional cell.", "The remaining notes are on the crystal's structure and ground state.", "In a crystal of molecules, the gap in r²SCAN+rVV10 was typically 35 to 45% narrower than by G₀W₀ in our tests."], "structure": {"cell": {"a": 9.101, "b": 13.156, "c": 12.755, "beta": 109.1}, "sites": [["N", "8f", 0.2008, 0.1197, 0.1759], ["H", "8f", 0.0474, 0.434, 0.5735], ["H", "8f", 0.0682, 0.1788, 0.8914], ["H", "8f", 0.1087, 0.1629, 0.4704], ["H", "8f", 0.1029, 0.4244, 0.3807], ["H", "8f", 0.1782, 0.0612, 0.4059], ["H", "8f", 0.1736, 0.0351, 0.6848], ["H", "8f", 0.2667, 0.184, 0.4183], ["Sn", "4e", 0, 0.1841, 0.25], ["C", "8f", 0.0513, 0.4192, 0.8991], ["C", "8f", 0.093, 0.319, 0.8857], ["C", "8f", 0.1356, 0.4974, 0.8747], ["C", "8f", 0.1585, 0.1429, 0.4064], ["C", "8f", 0.2192, 0.303, 0.8473], ["C", "8f", 0.2312, 0.3012, 0.1699], ["C", "8f", 0.2397, 0.0246, 0.1624], ["O", "8f", 0.014, 0.2408, 0.908], ["O", "8f", 0.1167, 0.3113, 0.2068], ["O", "8f", 0.1973, 0.125, 0.8522]], "relaxed_in": "r²SCAN+rVV10", "starting_structure": "a measured one from the Crystallography Open Database"}, "values": {"refractive_index_at_long_wavelengths": 1.77, "electronic_permittivity": 3.15, "refractive_index_at_589_nm": 1.82, "refractive_index_at_589_nm_by_polarisation": {"at 39° from c": 1.57, "at 20° from a": 1.92, "along b": 1.96}, "birefringence_at_long_wavelengths": 0.337, "birefringence_at_589_nm": 0.388, "abbe_number": 21, "onset_of_direct_absorption_at_1_per_μm_eV": 4.24, "onset_above_band_gap_eV": 0.03, "onset_of_direct_absorption_at_10_per_μm_eV": 4.27, "direct_absorption_at_589_nm_per_μm": 0, "efficiency_of_an_ideal_solar_cell_0.5_μm_thick_by_direct_absorption_percent": 0.0}, "ground_state": {"method": "r²SCAN+rVV10", "program": "dft", "energy_above_hull_meV_per_atom": 212, "magnetic_order": "none"}, "notes_on_the_results": {"notes": ["Every transition is moved up by 0.83 eV, which makes the least direct gap 4.24 eV, as in HSE06. The band gap in HSE06 is 4.21 eV, and without phonons nothing is absorbed between the two.", "The transition across r²SCAN+rVV10's least direct gap, at a point near k = (0.48, 0.1, −0.08), is weak: its Kane energy 2|p|²/m is 0.11 eV, as a mean over polarisations. The first transition at that point whose mean Kane energy is 1 eV or more lies 0.24 eV higher. But absorption is strong just above that gap, so the transition across the least direct gap doesn't describe the edge.", "The polarisations' onsets lie close together: their spread, from where one reaches 1 per μm to where all do, is 0.05 eV.", "Up to 11 eV, the mean ε₂, smoothed by 0.1 eV, has 5 peaks, of which the lowest in energy and the most prominent are 4.3 at 4.5 eV, 4.2 at 5.6 eV, 2.5 at 7.6 eV and 2.3 at 8.7 eV.", "The remaining notes are on the crystal's structure and ground state.", "Its volume ends 7% smaller than in the measured structure from which it began. The calculation leaves out thermal and zero-point expansion."]}, "run_times": {"this_property": ["HSE06 single point with band energies (74 atoms, 8 k-points, bands at 5 k-points): 45 s on 32 vCPUs (Intel Xeon).", "r²SCAN+rVV10 single point with independent-particle optics (74 atoms, 30 k-points, 306 bands, k·p interpolation between the k-points): 50 s on 16 vCPUs (AMD EPYC).", "r²SCAN+rVV10 single point with independent-particle optics (74 atoms, 30 k-points, 1 k-point for the optics, 103 empty bands): 25 s on 16 vCPUs (AMD EPYC).", "Together these used 44 vCPU-minutes."]}}